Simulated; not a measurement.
{"formula": "Mn4Fe3Al", "space_group": "Immm", "property": "magnetic moments under pressure", "method": {"name": "r²SCAN, from cells of slightly less and more volume with the shape and atoms relaxed, at 0 K", "program": "dft", "known_error": "In our tests of r²SCAN on three strongly magnetic metals, the net moment's fall with pressure was within 12% of the measured one in two of them, but three times too small in YFe₂, and in 29 crystals whose d ln m/d ln V was 1 or more, another meta-GGA found no magnetic order in half, and typically differed by a factor of two in the rest."}, "notes": ["r²SCAN can give V, Cr or Mn moments that are too large, or that the real metal lacks, and may then make it far too soft. In one test, on ten metals in which a third or more of the atoms were of those elements and had at least 1 μB, three bulk moduli were 24 to 43% below the measured ones, and the rest within 18%.", "The remaining notes are on the crystal's structure and ground state.", "r²SCAN puts the magnetic metals Cr, Fe and Co too low in energy beside many of their compounds, so one that has been made can seem unstable, most of all where that element is among its competing phases.", "r²SCAN can give a metal moments that are too large, or that the real one lacks, and can choose the wrong order.", "r²SCAN's large moments on Mn made several metals' volumes over 5% too large in our tests."], "caution": "The crystal's structure or ground state is in some doubt; see the notes after the results.", "structure": {"cell": {"a": 3.295, "b": 3.97, "c": 15.578}, "sites": [["Mn", "4i", 0, 0, 0.25], ["Mn", "4j", 0.5, 0, 0.3752], ["Fe", "2a", 0, 0, 0], ["Fe", "4j", 0.5, 0, 0.1173], ["Al", "2c", 0.5, 0.5, 0]], "relaxed_in": "r²SCAN", "starting_structure": "a calculated one from the Alexandria database"}, "values": {"log_moment_slope_with_log_volume": 0.87, "hydrostatic_bulk_modulus_GPa": 111}, "ground_state": {"method": "r²SCAN", "program": "dft", "energy_above_hull_meV_per_atom": 42, "magnetic_order": "antiferromagnetic"}, "notes_on_the_results": {"notes": ["With 2% less and more volume (steps of 0.02 in ln V), and the shape and atoms relaxed, in the same magnetic order, the pressure changes by +2.32 and −2.12 GPa, which is a bulk modulus of 111 GPa. Each 1% of volume changes a by 0.51%, b by 0.29% and c by 0.20%.", "The integral of the spin density's size, which is 2.74 μB per atom, changes by −1.78% when squeezed and by +1.72% when stretched, so d ln m/d ln V is 0.87.", "The remaining notes are on the crystal's structure and ground state.", "The crystal's relaxation moved far from the starting structure."]}, "run_times": {"this_property": ["r²SCAN relaxation in a fixed cell, 8 runs (16 atoms, 504 k-points, spin-polarised): from 27 s (1 step) to 56 s (4 steps) on 16 vCPUs (AMD EPYC), summing to 5.3 min."]}}